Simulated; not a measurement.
{"material": "CuZn(110) on MoN(0001) (δ-MoN structure)", "family": "metal films on conducting carbides and nitrides", "design": {"metal": "CuZn(110)", "substrate": "MoN(0001)"}, "interface": "CuZn(110) on MoN(0001) (δ-MoN structure)", "metal_structure": "caesium chloride", "model": "A clean film on a clean face, at 0 K. It is strained to a common cell with at least six of its atoms to a layer, and never to a smaller one or a multiple of that, even where the two lattices match, so it usually meets the face at many different sites. The work of adhesion is the work to part them, or twice the metal's surface energy if that is less. The contact angle follows from it by the Young–Dupré equation.", "method": "r²SCAN+rVV10 with PAW at 450 eV, in the DFT code. The learned potential PET-MAD searched for the face's reconstruction and the film's placing, and DFT relaxed the lowest that it found, with the ceramic's lower half held and the film's outer layers rigid. There is no dipole correction. Each material's crystal and surface energy, and an insulator's band edges, were calculated once beforehand, and aren't among this design's timed runs.", "check_against_measurements": {"summary": "The work of adhesion was compared with published wetting, mostly read at second hand (Samsonov 1980, Xiao 1996, Nicholas 1998, Frage 2002, and others). Nearly all is of liquid drops, whose works were divided by 0.78, the median ratio of the liquids' measured tensions to the calculated surface energies. Only six pairs on these crystals were scored, too few for a verdict. Changes between Ag, Cu, Co and Ni on TiN were 0.89 J/m² off, against 1.68 for predicting none. The one change of substrate was 2.7 J/m² off, against a single doubtful angle for Co on ZrN, so the least change is supported only for a change of metal. On TiN and TiC, Ag, Cu, Co and Sn came out 0.5 to 1.2 J/m² too high. Pairs that reacted in the laboratory or were disputed were left out, though some are allowed here, such as Co on TiC. The angle was not scored, and the height is unchecked. Those six are all on the rock salt structure. Two that were found later, Cu on Mo₂C and Ag on Ti₂SnC, were missed by 0.1 and 0.2 J/m². The second was calculated to wet fully, so its value is just twice silver's surface energy. The other structures are unchecked, as are films of Sb, Bi and compounds.", "properties": {"work of adhesion": {"bar": "missed, with an error in a change of 1.30 J/m² where at most 0.45 was allowed, on 4 independent changes where 8 were needed", "least_change_taken_as_resolved": "1.5 J/m²"}}}, "warnings": ["The film is perfectly ordered, and none of its elements is let gather at a face. Its contact angle is only formal."], "work_of_adhesion_J_per_m2": 2.37, "work_to_part_J_per_m2": 2.37, "work_to_part_before_sides_relax_J_per_m2": 2.87, "work_to_part_by_PET_MAD_J_per_m2": 1.88, "given_back_as_sides_relax_J_per_m2": {"film": 0.29, "ceramic": 0.21}, "contact_angle_degrees": 62, "metal_surface_energy_J_per_m2": 1.61, "ceramic_surface_energy_mean_of_both_faces_J_per_m2": 2.77, "first_layer_above_highest_ceramic_atom_angstrom": 1.41, "first_layer_to_nearest_ceramic_atom": {"Cu–N": {"least_angstrom": 1.89, "mean_angstrom": 2.28, "film_atoms": 10, "film_atoms_near_the_least": 6, "near_means_within_angstrom": 0.35}, "Cu–Mo": {"least_angstrom": 2.69, "mean_angstrom": 2.9, "film_atoms": 10, "film_atoms_near_the_least": 9, "near_means_within_angstrom": 0.35}, "Zn–N": {"least_angstrom": 1.94, "mean_angstrom": 2.28, "film_atoms": 10, "film_atoms_near_the_least": 6, "near_means_within_angstrom": 0.35}, "Zn–Mo": {"least_angstrom": 2.64, "mean_angstrom": 2.87, "film_atoms": 10, "film_atoms_near_the_least": 8, "near_means_within_angstrom": 0.35}}, "in_the_top_angstrom_of_a_cell_of_the_bare_face": "2 N", "area_angstrom2": 113.5, "film_principal_strains": [-0.0153, -0.0352], "angle_as_laid_between_film_shortest_in_plane_bond_and_face_shortest_repeat_degrees": 5.8, "k_mesh": [5, 2, 1], "crystals": ["MoN is indexed in P63mc, with a = 5.723 Å, c = 5.630 Å, as DFT relaxed it. It started from the Crystallography Open Database's entry 1532798, which PET-MAD relaxed first.", "CuZn is indexed in Pm-3m, with a = 2.906 Å, as DFT relaxed it. It started from the Crystallography Open Database's entry 9008814, which PET-MAD relaxed first."], "structure_relaxed_by_PET_MAD": {"cell_angstrom": [[5.723, 0.0, 0.0], [0.0, 19.827, 0.0], [0.0, 0.0, 29.554]], "elements": ["N", "N", "N", "N", "N", "N", "N", "N", "N", "N", "N", "N", "Mo", "Mo", "Mo", "Mo", "Mo", "Mo", "Mo", "Mo", "Mo", "Mo", "Mo", "Mo", "Mo", "Mo", "Mo", "Mo", "N", "N", "N", "N", "N", "N", "N", "N", "N", "N", "N", "N", "N", "N", "N", "N", "Mo", "Mo", "Mo", "Mo", "Mo", "Mo", "Mo", "Mo", "Mo", "Mo", "Mo", "Mo", "Mo", "Mo", "Mo", "Mo", "N", "N", "N", "N", "N", "N", "N", "N", "N", "N", "N", "N", "N", "N", "N", "N", "Mo", "Mo", "Mo", "Mo", "Mo", "Mo", "Mo", "Mo", "Mo", "Mo", "Mo", "Mo", "Mo", "Mo", "Mo", "Mo", "N", "N", "N", "N", "N", "N", "N", "N", "N", "N", "N", "N", "N", "N", "N", "N", "Mo", "Mo", "Mo", "Mo", "Mo", "Mo", "Mo", "Mo", "Mo", "Mo", "Mo", "Mo", "Mo", "Mo", "Mo", "Mo", "N", "N", "N", "N", "Zn", "Zn", "Zn", "Zn", "Zn", "Zn", "Zn", "Zn", "Zn", "Zn", "Cu", "Cu", "Cu", "Cu", "Cu", "Cu", "Cu", "Cu", "Cu", "Cu", "Zn", "Zn", "Zn", "Zn", "Zn", "Zn", "Zn", "Zn", "Zn", "Zn", "Cu", "Cu", "Cu", "Cu", "Cu", "Cu", "Cu", "Cu", "Cu", "Cu", "Zn", "Zn", "Zn", "Zn", "Zn", "Zn", "Zn", "Zn", "Zn", "Zn", "Cu", "Cu", "Cu", "Cu", "Cu", "Cu", "Cu", "Cu", "Cu", "Cu", "Zn", "Zn", "Zn", "Zn", "Zn", "Zn", "Zn", "Zn", "Zn", "Zn", "Cu", "Cu", "Cu", "Cu", "Cu", "Cu", "Cu", "Cu", "Cu", "Cu"], "positions_angstrom": [[2.853, 3.297, 5.509], [5.714, 8.253, 5.509], [2.853, 13.21, 5.509], [5.715, 18.167, 5.509], [1.432, 0.835, 5.507], [4.294, 5.792, 5.507], [1.432, 10.748, 5.507], [4.294, 15.705, 5.507], [1.422, 5.79, 5.5], [4.284, 10.746, 5.5], [1.422, 15.703, 5.5], [4.284, 0.833, 5.5], [5.722, -0.0, 6.669], [2.86, 4.956, 6.669], [5.722, 9.913, 6.669], [2.86, 14.87, 6.669], [4.248, 2.454, 6.607], [1.387, 7.411, 6.607], [4.248, 12.368, 6.607], [1.387, 17.324, 6.607], [1.474, 2.451, 6.612], [4.335, 7.408, 6.612], [1.474, 12.365, 6.612], [4.335, 17.321, 6.612], [2.859, 0.045, 6.61], [5.72, 5.002, 6.61], [2.859, 9.958, 6.61], [5.72, 14.915, 6.61], [0.003, 3.298, 7.914], [2.865, 8.255, 7.914], [0.003, 13.212, 7.914], [2.865, 18.168, 7.914], [1.44, 0.82, 8.093], [4.302, 5.777, 8.093], [1.44, 10.734, 8.093], [4.302, 15.69, 8.093], [4.271, 0.84, 8.061], [1.409, 5.797, 8.061], [4.271, 10.754, 8.061], [1.409, 15.71, 8.061], [2.863, 3.303, 8.106], [0.001, 8.26, 8.106], [2.863, 13.216, 8.106], [0.001, 18.173, 8.106], [5.654, 0.058, 9.484], [2.792, 5.015, 9.484], [5.654, 9.971, 9.484], [2.792, 14.928, 9.484], [1.321, 2.517, 9.449], [4.182, 7.473, 9.449], [1.321, 12.43, 9.449], [4.182, 17.387, 9.449], [0.048, 4.83, 9.457], [2.91, 9.787, 9.457], [0.048, 14.743, 9.457], [2.91, 19.7, 9.457], [4.413, 2.506, 9.453], [1.551, 7.462, 9.453], [4.413, 12.419, 9.453], [1.551, 17.376, 9.453], [2.862, 1.652, 10.747], [-0.0, 6.609, 10.747], [2.862, 11.566, 10.747], [0.0, 16.522, 10.747], [4.292, 4.131, 10.925], [1.43, 9.088, 10.925], [4.292, 14.044, 10.925], [1.43, 19.001, 10.925], [0.0, 1.651, 10.925], [2.862, 6.608, 10.925], [0.0, 11.565, 10.925], [2.862, 16.521, 10.925], [1.432, 4.131, 10.925], [4.293, 9.088, 10.925], [1.432, 14.044, 10.925], [4.293, 19.001, 10.925], [0.03, 19.737, 12.328], [2.897, 4.872, 12.328], [0.046, 9.838, 12.312], [2.898, 14.795, 12.315], [4.182, 2.464, 12.312], [1.331, 7.426, 12.297], [4.187, 12.382, 12.281], [1.322, 17.336, 12.273], [1.528, 2.452, 12.274], [4.393, 7.422, 12.32], [1.522, 12.381, 12.303], [4.389, 17.335, 12.307], [2.84, 0.119, 12.265], [5.681, 5.079, 12.26], [2.804, 10.036, 12.266], [5.668, 14.996, 12.274], [5.714, 3.285, 13.646], [2.857, 8.262, 13.695], [5.705, 13.242, 13.676], [2.855, 18.178, 13.667], [1.424, 0.808, 13.714], [4.284, 5.783, 13.75], [1.39, 10.761, 13.739], [4.281, 15.719, 13.744], [4.318, 0.835, 13.714], [1.476, 5.789, 13.687], [4.311, 10.733, 13.674], [1.412, 15.706, 13.673], [2.85, 3.239, 16.2], [5.676, 8.223, 16.202], [2.84, 13.274, 16.137], [5.679, 18.145, 16.203], [5.742, 0.008, 15.086], [2.885, 4.966, 15.096], [5.707, 9.928, 15.079], [2.828, 14.913, 15.028], [1.483, 2.492, 14.96], [4.243, 7.416, 15.096], [1.378, 12.426, 15.057], [4.228, 17.357, 15.088], [0.04, 4.922, 15.016], [2.835, 9.937, 15.042], [-0.028, 14.874, 15.107], [2.86, -0.014, 15.071], [4.377, 2.455, 15.122], [1.449, 7.435, 15.07], [4.269, 12.401, 15.005], [1.403, 17.365, 15.01], [4.236, 0.721, 16.301], [1.381, 5.756, 16.275], [4.219, 10.738, 16.243], [1.374, 15.714, 16.258], [5.025, 17.175, 17.908], [5.483, 12.984, 17.424], [5.167, 9.267, 17.872], [4.764, 5.29, 17.39], [5.192, 20.997, 17.978], [8.236, 16.898, 17.59], [7.978, 13.146, 18.0], [8.075, 8.938, 17.448], [7.926, 5.176, 17.985], [7.697, 21.183, 17.515], [6.786, 18.948, 17.655], [6.474, 15.159, 18.022], [6.938, 10.987, 17.368], [6.45, 7.133, 17.934], [6.11, 3.317, 17.319], [3.48, 19.178, 17.742], [4.036, 14.932, 17.53], [3.692, 11.148, 18.054], [3.735, 7.222, 18.113], [3.649, 3.181, 17.999], [5.138, 19.125, 19.835], [5.053, 15.238, 19.954], [5.268, 11.117, 19.901], [5.147, 7.332, 20.037], [5.176, 3.205, 19.874], [7.961, 19.128, 19.899], [8.121, 15.092, 19.854], [7.936, 11.293, 19.938], [7.967, 7.153, 19.993], [7.893, 3.338, 19.922], [6.649, 17.098, 19.804], [6.464, 13.278, 19.888], [6.736, 9.197, 19.732], [6.4, 5.277, 19.858], [6.624, 21.092, 19.93], [3.63, 17.199, 19.93], [3.892, 13.101, 19.781], [3.611, 9.244, 19.848], [3.796, 5.224, 19.836], [3.585, 21.145, 19.847], [5.126, 17.158, 21.999], [5.126, 13.193, 21.999], [5.126, 9.228, 21.999], [5.126, 5.262, 21.999], [5.126, 21.124, 21.999], [7.988, 17.158, 21.999], [7.988, 13.193, 21.999], [7.988, 9.228, 21.999], [7.988, 5.262, 21.999], [7.988, 21.124, 21.999], [6.557, 19.141, 21.999], [6.557, 15.176, 21.999], [6.557, 11.21, 21.999], [6.557, 7.245, 21.999], [6.557, 3.28, 21.999], [3.695, 19.141, 21.999], [3.695, 15.176, 21.999], [3.695, 11.21, 21.999], [3.695, 7.245, 21.999], [3.695, 3.28, 21.999], [5.126, 19.141, 24.054], [5.126, 15.176, 24.054], [5.126, 11.21, 24.054], [5.126, 7.245, 24.054], [5.126, 3.28, 24.054], [7.988, 19.141, 24.054], [7.988, 15.176, 24.054], [7.988, 11.21, 24.054], [7.988, 7.245, 24.054], [7.988, 3.28, 24.054], [6.557, 17.158, 24.054], [6.557, 13.193, 24.054], [6.557, 9.228, 24.054], [6.557, 5.262, 24.054], [6.557, 21.124, 24.054], [3.695, 17.158, 24.054], [3.695, 13.193, 24.054], [3.695, 9.228, 24.054], [3.695, 5.262, 24.054], [3.695, 21.124, 24.054]]}, "structure_relaxed_by_DFT": {"cell_angstrom": [[5.723, 0.0, 0.0], [0.0, 19.827, 0.0], [0.0, 0.0, 29.554]], "elements": ["N", "N", "N", "N", "N", "N", "N", "N", "N", "N", "N", "N", "Mo", "Mo", "Mo", "Mo", "Mo", "Mo", "Mo", "Mo", "Mo", "Mo", "Mo", "Mo", "Mo", "Mo", "Mo", "Mo", "N", "N", "N", "N", "N", "N", "N", "N", "N", "N", "N", "N", "N", "N", "N", "N", "Mo", "Mo", "Mo", "Mo", "Mo", "Mo", "Mo", "Mo", "Mo", "Mo", "Mo", "Mo", "Mo", "Mo", "Mo", "Mo", "N", "N", "N", "N", "N", "N", "N", "N", "N", "N", "N", "N", "N", "N", "N", "N", "Mo", "Mo", "Mo", "Mo", "Mo", "Mo", "Mo", "Mo", "Mo", "Mo", "Mo", "Mo", "Mo", "Mo", "Mo", "Mo", "N", "N", "N", "N", "N", "N", "N", "N", "N", "N", "N", "N", "N", "N", "N", "N", "Mo", "Mo", "Mo", "Mo", "Mo", "Mo", "Mo", "Mo", "Mo", "Mo", "Mo", "Mo", "Mo", "Mo", "Mo", "Mo", "N", "N", "N", "N", "Zn", "Zn", "Zn", "Zn", "Zn", "Zn", "Zn", "Zn", "Zn", "Zn", "Cu", "Cu", "Cu", "Cu", "Cu", "Cu", "Cu", "Cu", "Cu", "Cu", "Zn", "Zn", "Zn", "Zn", "Zn", "Zn", "Zn", "Zn", "Zn", "Zn", "Cu", "Cu", "Cu", "Cu", "Cu", "Cu", "Cu", "Cu", "Cu", "Cu", "Zn", "Zn", "Zn", "Zn", "Zn", "Zn", "Zn", "Zn", "Zn", "Zn", "Cu", "Cu", "Cu", "Cu", "Cu", "Cu", "Cu", "Cu", "Cu", "Cu", "Zn", "Zn", "Zn", "Zn", "Zn", "Zn", "Zn", "Zn", "Zn", "Zn", "Cu", "Cu", "Cu", "Cu", "Cu", "Cu", "Cu", "Cu", "Cu", "Cu"], "positions_angstrom": [[2.853, 3.297, 5.509], [5.714, 8.253, 5.509], [2.853, 13.21, 5.509], [5.715, 18.167, 5.509], [1.432, 0.835, 5.507], [4.294, 5.792, 5.507], [1.432, 10.748, 5.507], [4.294, 15.705, 5.507], [1.422, 5.79, 5.5], [4.284, 10.746, 5.5], [1.422, 15.703, 5.5], [4.284, 0.833, 5.5], [5.722, -0.0, 6.669], [2.86, 4.956, 6.669], [5.722, 9.913, 6.669], [2.86, 14.87, 6.669], [4.248, 2.454, 6.607], [1.387, 7.411, 6.607], [4.248, 12.368, 6.607], [1.387, 17.324, 6.607], [1.474, 2.451, 6.612], [4.335, 7.408, 6.612], [1.474, 12.365, 6.612], [4.335, 17.321, 6.612], [2.859, 0.045, 6.61], [5.72, 5.002, 6.61], [2.859, 9.958, 6.61], [5.72, 14.915, 6.61], [0.003, 3.298, 7.914], [2.865, 8.255, 7.914], [0.003, 13.212, 7.914], [2.865, 18.168, 7.914], [1.44, 0.82, 8.093], [4.302, 5.777, 8.093], [1.44, 10.734, 8.093], [4.302, 15.69, 8.093], [4.271, 0.84, 8.061], [1.409, 5.797, 8.061], [4.271, 10.754, 8.061], [1.409, 15.71, 8.061], [2.863, 3.303, 8.106], [0.001, 8.26, 8.106], [2.863, 13.216, 8.106], [0.001, 18.173, 8.106], [5.654, 0.058, 9.484], [2.792, 5.015, 9.484], [5.654, 9.971, 9.484], [2.792, 14.928, 9.484], [1.321, 2.517, 9.449], [4.182, 7.473, 9.449], [1.321, 12.43, 9.449], [4.182, 17.387, 9.449], [0.048, 4.83, 9.457], [2.91, 9.787, 9.457], [0.048, 14.743, 9.457], [2.91, 19.7, 9.457], [4.413, 2.506, 9.453], [1.551, 7.462, 9.453], [4.413, 12.419, 9.453], [1.551, 17.376, 9.453], [2.862, 1.652, 10.747], [0.0, 6.609, 10.747], [2.862, 11.566, 10.747], [0.0, 16.522, 10.747], [4.292, 4.131, 10.925], [1.43, 9.088, 10.925], [4.292, 14.044, 10.925], [1.43, 19.001, 10.925], [0.0, 1.651, 10.925], [2.862, 6.608, 10.925], [0.0, 11.565, 10.925], [2.862, 16.521, 10.925], [1.432, 4.131, 10.925], [4.293, 9.088, 10.925], [1.432, 14.044, 10.925], [4.293, 19.001, 10.925], [-0.016, 19.775, 12.287], [2.885, 4.93, 12.275], [0.038, 9.892, 12.273], [2.889, 14.837, 12.271], [4.208, 2.433, 12.294], [1.358, 7.375, 12.274], [4.218, 12.323, 12.251], [1.345, 17.29, 12.235], [1.494, 2.424, 12.261], [4.345, 7.394, 12.283], [1.473, 12.353, 12.27], [4.346, 17.308, 12.277], [2.909, 0.124, 12.282], [5.72, 5.078, 12.28], [2.82, 10.038, 12.283], [5.694, 15.001, 12.282], [5.732, 3.295, 13.676], [2.861, 8.273, 13.723], [5.713, 13.244, 13.698], [2.867, 18.187, 13.678], [1.437, 0.813, 13.733], [4.305, 5.794, 13.781], [1.384, 10.792, 13.786], [4.286, 15.74, 13.772], [4.326, 0.844, 13.734], [1.472, 5.802, 13.721], [4.296, 10.738, 13.697], [1.406, 15.716, 13.68], [2.893, 3.276, 16.156], [5.704, 8.252, 16.187], [2.888, 13.342, 16.11], [5.714, 18.17, 16.193], [5.738, 0.015, 15.066], [2.894, 4.98, 15.073], [5.694, 9.956, 15.074], [2.828, 14.955, 15.009], [1.505, 2.507, 14.979], [4.282, 7.441, 15.081], [1.388, 12.46, 15.084], [4.221, 17.374, 15.104], [0.07, 4.93, 15.042], [2.84, 9.951, 15.054], [-0.006, 14.887, 15.092], [2.874, -0.003, 15.07], [4.38, 2.452, 15.106], [1.456, 7.441, 15.062], [4.254, 12.413, 14.988], [1.384, 17.385, 14.977], [4.243, 0.712, 16.307], [1.425, 5.783, 16.282], [4.232, 10.775, 16.229], [1.411, 15.769, 16.238], [5.005, 17.181, 17.857], [5.463, 12.974, 17.43], [5.192, 9.299, 17.856], [4.837, 5.247, 17.48], [5.191, 20.993, 17.934], [8.256, 16.931, 17.522], [7.955, 13.17, 17.941], [8.052, 9.011, 17.536], [7.97, 5.179, 17.943], [7.681, 21.154, 17.528], [6.755, 18.929, 17.664], [6.464, 15.18, 17.954], [6.917, 11.031, 17.358], [6.458, 7.145, 17.817], [6.165, 3.291, 17.361], [3.468, 19.19, 17.75], [4.044, 14.941, 17.494], [3.675, 11.166, 17.997], [3.746, 7.238, 17.915], [3.658, 3.158, 17.924], [5.116, 19.122, 19.794], [5.042, 15.252, 19.888], [5.265, 11.145, 19.825], [5.124, 7.316, 19.925], [5.148, 3.208, 19.831], [7.938, 19.139, 19.865], [8.105, 15.097, 19.783], [7.934, 11.301, 19.883], [7.972, 7.16, 19.875], [7.866, 3.337, 19.815], [6.636, 17.102, 19.737], [6.462, 13.295, 19.848], [6.71, 9.203, 19.744], [6.379, 5.275, 19.757], [6.593, 21.102, 19.879], [3.602, 17.204, 19.859], [3.881, 13.123, 19.701], [3.623, 9.25, 19.806], [3.769, 5.226, 19.819], [3.563, 21.149, 19.783], [5.115, 17.152, 21.926], [5.115, 13.187, 21.926], [5.115, 9.222, 21.926], [5.115, 5.256, 21.926], [5.115, 21.118, 21.926], [7.976, 17.152, 21.926], [7.976, 13.187, 21.926], [7.976, 9.222, 21.926], [7.976, 5.256, 21.926], [7.976, 21.118, 21.926], [6.546, 19.135, 21.926], [6.546, 15.17, 21.926], [6.546, 11.204, 21.926], [6.546, 7.239, 21.926], [6.546, 3.274, 21.926], [3.684, 19.135, 21.926], [3.684, 15.17, 21.926], [3.684, 11.204, 21.926], [3.684, 7.239, 21.926], [3.684, 3.274, 21.926], [5.115, 19.135, 23.981], [5.115, 15.17, 23.981], [5.115, 11.204, 23.981], [5.115, 7.239, 23.981], [5.115, 3.274, 23.981], [7.976, 19.135, 23.981], [7.976, 15.17, 23.981], [7.976, 11.204, 23.981], [7.976, 7.239, 23.981], [7.976, 3.274, 23.981], [6.546, 17.152, 23.981], [6.546, 13.187, 23.981], [6.546, 9.222, 23.981], [6.546, 5.256, 23.981], [6.546, 21.118, 23.981], [3.684, 17.152, 23.981], [3.684, 13.187, 23.981], [3.684, 9.222, 23.981], [3.684, 5.256, 23.981], [3.684, 21.118, 23.981]]}, "run_times": ["search of a film's placings with PET-MAD (208 atoms): 214 s on 16 vCPUs (AMD EPYC).", "r²SCAN+rVV10 relaxation of a slab (208 atoms): 942 s on 60 vCPUs (AMD EPYC).", "r²SCAN+rVV10 relaxation of a slab, 4 runs (80 to 128 atoms): 119 to 2,434 s each on 16 vCPUs (AMD EPYC, Intel Xeon)."]}